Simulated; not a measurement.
{"material": "amorphous SiO₂/largely crystalline HfO₂ with an oxide layer of 50% Ca and 50% Pb", "family": "dipole layers between amorphous silica and largely crystalline hafnia", "design": {"dopant": "Ca", "codopant": "Pb", "share": 50}, "added_cations_1e14_per_cm2": {"Ca": 3.63, "Pb": 3.63}, "method": "Learned potentials made this structure. NEP89 quenched the two films, and PET-MAD relaxed them, and then, with every mass set to 25 u, melted the middle of the stack at 5000 K, held it at 3200 K for 4.5 ps, cooled it to 1400 K in 9 ps and then to 100 K, and relaxed it. r²SCAN at 500 eV (PAW, Γ point, dipole correction) then relaxed it for up to 12 steps, towards 0.12 eV/Å. Atoms tagged 0 stayed where the potentials put them, and those tagged 2 moved as one body. The undoped stacks' and crystalline oxides' values were calculated beforehand in the DFT code, with the same PAW files. A threshold shift is the vacuum step of a blank, which is the same stack with a layer of HfO₂, less this stack's.", "check_against_measurements": "This method missed its check: for six elements, differences between mean shifts were 0.32 V off, where 0.25 was allowed and predicting no change gives 0.44. That supports a large change's direction, and not its size. The other quantities are unchecked. No measured shift was compared for Ca. No measured shift was compared for Pb.", "limits": "There is no silicon channel, gate metal or fixed charge, and the layer was put at the interface by hand. The potentials have no explicit long-range electrostatics. PET-MAD's energies favour large dipoles more than r²SCAN's do, so it probably exaggerates differences between layers. The slab's free faces can set its gap. The melt's height is fixed by an assumed volume for each oxide, which the added thickness mostly repeats.", "note": "This is one small glass. Its step scatters from glass to glass by 0.6 to 1.2 V, depending on the layer, so only the mean of many is a prediction. A state's shares are as the DFT code divides it among the atoms, and another division would give other shares.", "zero_of_the_shifts": "The blank only adds HfO₂ to HfO₂, which should shift nothing, yet its vacuum step lies 0.26 ± 0.05 V from that of the stack with no layer, for an unknown cause. So the zero of these shifts is unsure by about that much, and those from the blank were mostly more negative than the measured ones.", "threshold_shift_of_all_cells_V": {"mean": -0.841, "standard_error": 0.073, "cells": 128, "mean_from_the_stack_with_no_layer": -0.576}, "r2SCAN": {"vacuum_step_hafnia_less_silica_eV": -0.603, "slab_gap_eV": 3.207, "highest_filled_state_shares": {"O": 0.96, "Si": 0.0, "Hf": 0.04, "Pb": 0.0, "Ca": 0.0}, "lowest_empty_state_shares": {"O": 0.36, "Si": 0.01, "Hf": 0.01, "Pb": 0.62, "Ca": 0.0}, "threshold_shift_V": -0.499, "largest_force_left_eV_per_angstrom": 0.112, "dopants": {"Ca": {"effective_coordination_number": 4.23, "oxygen_bond_angstrom": 2.301, "share_of_its_oxygens_on_Si": 0.57, "share_of_its_oxygens_on_Hf": 0.5}, "Pb": {"effective_coordination_number": 3.49, "oxygen_bond_angstrom": 2.41, "share_of_its_oxygens_on_Si": 0.45, "share_of_its_oxygens_on_Hf": 0.55}}, "Si_O_Si_bridges": 42, "oxygens_on_one_Si": 12, "O_O_bonds": 0}, "structure_from_the_learned_potentials": {"cell_angstrom": [10.5, 10.5, 29.0], "elements": "O Si O Si O O Si Si O Si O Si O O O O Si O O O O Si Si O O O Si O O O O O Si O O O O Si O O O O Si O O Si Si Si O O O Si O O Si O O O O O O Si Si O O O O O Si Si Si Si O O O O O Hf O Hf O Hf O O O O Hf O O O Hf O O O Hf Hf O O O O O Hf O O O Hf O O O O O Hf Hf Hf Hf Hf Hf O O Hf O O O O Hf Hf O Hf O O Hf O Hf O O O O Hf Hf Hf O O O O Pb O O Pb O Ca O Pb O Pb Ca Ca Ca O O O", "tags": "1100011110000011101010000110011010101000100101000000110010011111111111001212111211112212122112111112212212221221121221222122121222221111221212111111111111111111", "positions_angstrom": [[3.43, 9.051, 15.367], [9.66, 1.036, 11.282], [5.775, 4.204, 5.446], [0.482, 7.724, 6.09], [7.397, 4.171, 7.456], [2.73, 3.702, 9.875], [6.741, 1.168, 10.534], [1.549, 9.977, 12.21], [6.517, 3.672, 12.594], [7.151, 4.893, 6.009], [1.87, 5.605, 8.325], [2.647, 4.184, 8.335], [4.549, 8.046, 6.348], [10.038, 4.964, 7.321], [6.972, 2.461, 9.547], [6.334, 5.536, 10.55], [5.957, 6.931, 9.814], [0.224, 9.252, 5.545], [7.423, 7.779, 9.785], [6.677, 8.81, 7.46], [8.051, 1.002, 11.547], [1.114, 0.074, 5.998], [10.056, 5.0, 5.69], [2.691, 8.866, 8.251], [0.391, 0.531, 7.366], [0.193, 7.703, 11.258], [2.706, 4.341, 11.363], [0.072, 7.45, 7.665], [1.223, 1.496, 5.217], [10.164, 5.656, 9.786], [0.866, 2.607, 14.611], [8.544, 4.627, 5.185], [5.125, 6.766, 14.226], [0.797, 4.043, 5.209], [4.186, 4.744, 11.778], [3.434, 2.932, 5.501], [6.77, 10.315, 9.548], [5.918, 7.465, 6.979], [4.088, 4.281, 7.6], [10.306, 6.548, 5.208], [1.864, 8.716, 13.174], [8.363, 1.619, 7.551], [0.286, 5.98, 8.346], [1.707, 5.631, 11.383], [2.669, 10.062, 6.051], [5.791, 4.941, 11.952], [9.507, 0.617, 8.173], [7.537, 9.067, 8.806], [5.611, 6.534, 8.271], [2.092, 7.518, 6.038], [8.942, 9.605, 8.278], [4.738, 3.371, 6.404], [10.345, 2.268, 12.113], [9.884, 1.131, 9.689], [7.131, 2.637, 7.941], [1.788, 3.089, 7.463], [9.579, 5.708, 12.468], [5.706, 2.26, 7.174], [6.842, 6.506, 6.042], [5.964, 6.185, 12.984], [5.301, 1.101, 11.167], [1.177, 2.257, 13.1], [2.491, 8.036, 14.502], [4.764, 7.841, 10.369], [1.282, 7.467, 15.391], [5.651, 8.321, 14.224], [5.624, 6.026, 15.583], [2.215, 3.318, 12.475], [5.04, 9.311, 15.391], [0.107, 6.102, 11.293], [1.808, 2.898, 5.826], [3.081, 8.616, 6.685], [1.722, 1.458, 17.914], [1.957, 9.054, 23.811], [9.642, 2.433, 19.49], [5.457, 9.052, 23.806], [1.929, 0.048, 20.18], [5.64, 9.492, 18.581], [3.639, 5.276, 17.767], [3.708, 2.654, 23.373], [1.812, 5.439, 20.072], [3.397, 1.259, 19.306], [7.133, 0.285, 18.026], [5.373, 0.356, 15.179], [3.71, 4.124, 21.982], [7.21, 4.122, 21.991], [10.432, 8.763, 16.456], [1.966, 6.611, 23.755], [7.308, 3.085, 18.789], [0.207, 4.126, 21.994], [7.207, 2.65, 23.377], [8.738, 8.196, 15.564], [5.554, 0.469, 20.092], [8.957, 6.61, 23.762], [3.581, 4.473, 19.562], [0.62, 1.406, 16.271], [0.621, 7.724, 17.969], [4.064, 3.46, 15.357], [6.768, 5.374, 17.785], [1.961, 3.802, 23.802], [7.212, 1.397, 21.791], [0.239, 0.777, 19.403], [3.716, 6.652, 21.796], [0.2, 1.4, 21.796], [6.843, 3.106, 16.103], [5.46, 5.241, 22.279], [0.205, 9.372, 21.997], [7.21, 6.65, 21.8], [4.41, 2.885, 18.492], [3.706, 9.372, 21.99], [8.956, 3.801, 23.81], [0.258, 4.104, 19.712], [5.112, 4.101, 16.785], [3.709, 7.903, 23.383], [8.41, 3.91, 17.314], [0.207, 7.905, 23.39], [8.958, 5.242, 22.286], [8.137, 7.474, 18.311], [5.459, 1.358, 23.743], [7.208, 7.902, 23.387], [3.706, 1.397, 21.791], [8.99, 10.468, 20.162], [7.21, 9.369, 21.992], [5.459, 6.608, 23.756], [7.403, 6.967, 16.503], [0.206, 2.654, 23.381], [10.398, 4.566, 17.845], [5.458, 10.486, 22.273], [0.21, 6.653, 21.805], [8.956, 9.053, 23.815], [1.956, 10.489, 22.279], [5.455, 3.8, 23.803], [6.996, 6.296, 19.618], [10.144, 10.433, 17.654], [9.019, 5.407, 20.15], [3.921, 10.255, 18.14], [1.956, 1.362, 23.747], [8.956, 10.489, 22.28], [7.476, 1.401, 19.668], [1.961, 5.242, 22.28], [5.783, 7.844, 19.604], [8.954, 1.359, 23.754], [8.483, 5.391, 15.804], [5.413, 5.114, 20.19], [7.593, 0.835, 15.897], [2.361, 9.81, 10.869], [5.857, 8.66, 16.677], [4.661, 2.106, 13.672], [1.981, 0.852, 12.973], [10.061, 7.643, 19.816], [2.078, 2.964, 19.878], [8.987, 8.064, 12.726], [10.388, 10.216, 11.96], [8.514, 4.002, 13.876], [4.257, 10.097, 9.766], [1.583, 5.946, 17.097], [2.445, 7.703, 10.108], [3.499, 6.8, 14.064], [9.379, 2.354, 16.482], [0.618, 10.237, 15.274]]}, "structure_after_r2SCAN": {"cell_angstrom": [10.5, 10.5, 29.0], "elements": "O Si O Si O O Si Si O Si O Si O O O O Si O O O O Si Si O O O Si O O O O O Si O O O O Si O O O O Si O O Si Si Si O O O Si O O Si O O O O O O Si Si O O O O O Si Si Si Si O O O O O Hf O Hf O Hf O O O O Hf O O O Hf O O O Hf Hf O O O O O Hf O O O Hf O O O O O Hf Hf Hf Hf Hf Hf O O Hf O O O O Hf Hf O Hf O O Hf O Hf O O O O Hf Hf Hf O O O O Pb O O Pb O Ca O Pb O Pb Ca Ca Ca O O O", "tags": "1100011110000011101010000110011010101000100101000000110010011111111111001212111211112212122112111112212212221221121221222122121222221111221212111111111111111111", "positions_angstrom": [[3.256, 9.288, 15.398], [9.618, 1.13, 11.254], [5.775, 4.204, 5.446], [0.482, 7.724, 6.09], [7.397, 4.171, 7.456], [2.727, 3.729, 9.882], [6.722, 1.187, 10.523], [1.51, 10.133, 12.204], [6.45, 3.888, 12.767], [7.151, 4.893, 6.009], [1.87, 5.605, 8.325], [2.647, 4.184, 8.335], [4.549, 8.046, 6.348], [10.038, 4.964, 7.321], [6.962, 2.482, 9.541], [6.314, 5.614, 10.625], [5.941, 6.968, 9.816], [0.224, 9.252, 5.545], [7.413, 7.791, 9.782], [6.677, 8.81, 7.46], [8.023, 1.052, 11.534], [1.114, 0.074, 5.998], [10.056, 5.0, 5.69], [2.691, 8.866, 8.251], [0.391, 0.531, 7.366], [0.184, 7.799, 11.183], [2.669, 4.435, 11.343], [0.072, 7.45, 7.665], [1.223, 1.496, 5.217], [10.138, 5.69, 9.782], [0.728, 2.805, 14.564], [8.544, 4.627, 5.185], [4.947, 7.006, 14.255], [0.797, 4.043, 5.209], [4.141, 4.817, 11.788], [3.434, 2.932, 5.501], [6.78, 10.332, 9.538], [5.918, 7.465, 6.979], [4.088, 4.281, 7.6], [10.306, 6.548, 5.208], [1.703, 8.885, 13.21], [8.363, 1.619, 7.551], [0.286, 5.98, 8.346], [1.697, 5.739, 11.319], [2.669, 10.062, 6.051], [5.72, 5.105, 12.039], [9.507, 0.617, 8.173], [7.537, 9.067, 8.806], [5.611, 6.534, 8.271], [2.092, 7.518, 6.038], [8.942, 9.605, 8.278], [4.738, 3.371, 6.404], [10.274, 2.386, 12.06], [9.871, 1.183, 9.666], [7.131, 2.637, 7.941], [1.788, 3.089, 7.463], [9.616, 5.845, 12.498], [5.706, 2.26, 7.174], [6.842, 6.506, 6.042], [5.759, 6.406, 13.007], [5.286, 1.132, 11.154], [1.074, 2.408, 13.073], [2.319, 8.25, 14.562], [4.744, 7.893, 10.336], [1.074, 7.744, 15.439], [5.452, 8.569, 14.224], [5.458, 6.31, 15.624], [2.12, 3.469, 12.473], [4.864, 9.576, 15.386], [0.089, 6.201, 11.268], [1.808, 2.898, 5.826], [3.081, 8.616, 6.685], [1.518, 1.826, 17.903], [1.723, 9.499, 23.836], [9.404, 2.866, 19.414], [5.223, 9.497, 23.832], [1.67, 0.467, 20.202], [5.406, 9.864, 18.576], [3.475, 5.611, 17.807], [3.474, 3.1, 23.398], [1.61, 5.842, 20.083], [3.163, 1.611, 19.315], [6.892, 0.668, 18.04], [5.189, 0.622, 15.167], [3.476, 4.569, 22.007], [6.976, 4.568, 22.016], [10.23, 9.094, 16.485], [1.732, 7.056, 23.78], [7.036, 3.46, 18.825], [-0.027, 4.572, 22.02], [6.973, 3.095, 23.403], [8.572, 8.476, 15.56], [5.309, 0.84, 20.104], [8.723, 7.055, 23.788], [3.375, 4.838, 19.607], [0.427, 1.702, 16.271], [0.47, 8.148, 18.022], [3.966, 3.687, 15.436], [6.609, 5.723, 17.821], [1.727, 4.248, 23.828], [6.978, 1.843, 21.816], [0.001, 1.202, 19.397], [3.482, 7.098, 21.822], [-0.034, 1.846, 21.822], [6.698, 3.415, 16.178], [5.226, 5.687, 22.304], [-0.029, 9.818, 22.022], [6.976, 7.096, 21.825], [4.201, 3.238, 18.566], [3.472, 9.817, 22.015], [8.722, 4.247, 23.836], [0.053, 4.506, 19.769], [4.963, 4.411, 16.866], [3.475, 8.349, 23.409], [8.264, 4.248, 17.407], [-0.027, 8.351, 23.416], [8.724, 5.688, 22.312], [7.969, 7.832, 18.307], [5.225, 1.804, 23.768], [6.974, 8.348, 23.412], [3.472, 1.843, 21.816], [8.766, 10.907, 20.178], [6.976, 9.815, 22.018], [5.225, 7.053, 23.782], [7.228, 7.288, 16.52], [-0.028, 3.1, 23.406], [10.205, 5.008, 17.911], [5.224, 10.931, 22.299], [-0.024, 7.098, 21.83], [8.722, 9.499, 23.84], [1.722, 10.935, 22.305], [5.221, 4.246, 23.829], [6.795, 6.676, 19.644], [9.918, 10.804, 17.65], [8.792, 5.81, 20.18], [3.676, 10.604, 18.15], [1.722, 1.808, 23.773], [8.722, 10.935, 22.306], [7.212, 1.779, 19.694], [1.727, 5.688, 22.306], [5.615, 8.242, 19.612], [8.72, 1.805, 23.779], [8.307, 5.679, 15.841], [5.19, 5.53, 20.21], [7.383, 1.202, 15.925], [2.386, 9.913, 10.912], [5.681, 8.976, 16.69], [4.535, 2.393, 13.718], [1.901, 1.016, 12.969], [9.853, 8.063, 19.831], [1.823, 3.342, 19.881], [9.088, 8.185, 12.811], [10.363, 10.326, 11.921], [8.473, 4.216, 14.023], [4.264, 10.138, 9.78], [1.428, 6.346, 17.227], [2.397, 7.803, 10.143], [3.317, 7.008, 14.129], [9.238, 2.75, 16.466], [0.44, 10.52, 15.283]]}, "run_times": ["melt and quench of 2 cells with the learned potential PET-MAD, 64 runs (160 atoms): 2,418 to 5,605 s each on 4 vCPUs (AMD EPYC, Intel Xeon).", "r²SCAN relaxation, 128 runs (160 atoms): 101 to 1,026 s each on 16 vCPUs (AMD EPYC, Intel Xeon).", "HSE06 single point, 4 runs (160 atoms): 413 to 654 s each on 16 vCPUs (AMD EPYC)."]}